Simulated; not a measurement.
{"material": "amorphous SiO₂/largely crystalline HfO₂ with an oxide layer of 75% Y and 25% Lu", "family": "dipole layers between amorphous silica and largely crystalline hafnia", "design": {"dopant": "Y", "codopant": "Lu", "share": 25}, "added_cations_1e14_per_cm2": {"Lu": 1.81, "Y": 5.44}, "method": "Learned potentials made this structure. NEP89 quenched the two films, and PET-MAD relaxed them, and then, with every mass set to 25 u, melted the middle of the stack at 5000 K, held it at 3200 K for 4.5 ps, cooled it to 1400 K in 9 ps and then to 100 K, and relaxed it. r²SCAN at 500 eV (PAW, Γ point, dipole correction) then relaxed it for up to 12 steps, towards 0.12 eV/Å. Atoms tagged 0 stayed where the potentials put them, and those tagged 2 moved as one body. The undoped stacks' and crystalline oxides' values were calculated beforehand in the DFT code, with the same PAW files. A threshold shift is the vacuum step of a blank, which is the same stack with a layer of HfO₂, less this stack's.", "check_against_measurements": "This method missed its check: for six elements, differences between mean shifts were 0.32 V off, where 0.25 was allowed and predicting no change gives 0.44. That supports a large change's direction, and not its size. The other quantities are unchecked. No measured shift was compared for Lu. Measured with Y alone, in other stacks: −0.14 V for 0.1 nm of its oxide, and −0.22 V for 0.7 nm (Zheng et al., IEEE Transactions on Electron Devices, 2022).", "limits": "There is no silicon channel, gate metal or fixed charge, and the layer was put at the interface by hand. The potentials have no explicit long-range electrostatics. PET-MAD's energies favour large dipoles more than r²SCAN's do, so it probably exaggerates differences between layers. The slab's free faces can set its gap. The melt's height is fixed by an assumed volume for each oxide, which the added thickness mostly repeats.", "note": "This is one small glass. Its step scatters from glass to glass by 0.6 to 1.2 V, depending on the layer, so only the mean of many is a prediction. A state's shares are as the DFT code divides it among the atoms, and another division would give other shares.", "zero_of_the_shifts": "The blank only adds HfO₂ to HfO₂, which should shift nothing, yet its vacuum step lies 0.26 ± 0.05 V from that of the stack with no layer, for an unknown cause. So the zero of these shifts is unsure by about that much, and those from the blank were mostly more negative than the measured ones.", "threshold_shift_of_all_cells_V": {"mean": -0.288, "standard_error": 0.077, "cells": 128, "mean_from_the_stack_with_no_layer": -0.024}, "r2SCAN": {"vacuum_step_hafnia_less_silica_eV": -2.012, "slab_gap_eV": 3.652, "highest_filled_state_shares": {"O": 0.95, "Si": 0.02, "Hf": 0.0, "Lu": 0.0, "Y": 0.03}, "lowest_empty_state_shares": {"O": 0.44, "Si": 0.0, "Hf": 0.56, "Lu": 0.0, "Y": 0.0}, "threshold_shift_V": 0.337, "largest_force_left_eV_per_angstrom": 0.089, "dopants": {"Lu": {"effective_coordination_number": 5.8, "oxygen_bond_angstrom": 2.246, "share_of_its_oxygens_on_Si": 0.46, "share_of_its_oxygens_on_Hf": 0.46}, "Y": {"effective_coordination_number": 4.56, "oxygen_bond_angstrom": 2.217, "share_of_its_oxygens_on_Si": 0.52, "share_of_its_oxygens_on_Hf": 0.48}}, "Si_O_Si_bridges": 40, "oxygens_on_one_Si": 16, "O_O_bonds": 0}, "structure_from_the_learned_potentials": {"cell_angstrom": [10.5, 10.5, 30.0], "elements": "O O O Si O O O Si Si Si O O O O Si O O O O O O O O O O Si Si O O O Si Si O Si O O Si O O O Si Si Si O Si O O Si O O O O O O O O Si O Si O O Si Si O Si O Si Si O Si O O O Hf O O Hf O O Hf O O O Hf O O Hf Hf Hf O O Hf Hf O O O Hf Hf O O O O O O O Hf O Hf Hf Hf O O O O O O O Hf O O Hf O O Hf O Hf O O O Hf Hf O Hf O O O O O O O O Hf Hf O Lu Y O Y O O O Y O Y O O O Lu O Y O Y O O", "tags": "10011101101011011000001010011010111000100000101001110010001011000011011122122111111212222111221121222212211112121222111122112111111121211222212111111111111111111111", "positions_angstrom": [[6.216, 8.667, 14.96], [8.244, 7.063, 5.491], [1.873, 1.411, 7.31], [8.76, 4.358, 13.74], [8.482, 5.361, 12.482], [5.53, 0.785, 14.44], [1.326, 9.439, 7.579], [7.169, 5.582, 11.492], [0.148, 3.059, 9.67], [7.905, 9.722, 8.786], [5.012, 9.403, 11.296], [9.821, 8.393, 6.769], [5.205, 6.535, 20.361], [9.303, 2.913, 13.17], [4.308, 3.884, 6.699], [3.098, 0.116, 12.541], [3.691, 3.791, 11.016], [9.495, 9.501, 9.116], [7.973, 9.884, 5.575], [5.726, 4.216, 5.976], [7.394, 2.097, 5.843], [3.8, 10.243, 7.804], [0.812, 1.284, 13.438], [7.485, 3.846, 7.892], [7.545, 5.772, 9.888], [7.238, 3.66, 6.279], [0.405, 1.994, 7.059], [0.02, 2.16, 11.005], [6.377, 6.856, 12.084], [1.698, 5.361, 8.046], [0.093, 2.946, 17.316], [2.68, 9.256, 8.427], [1.742, 3.404, 9.458], [3.414, 9.525, 11.462], [6.142, 1.342, 11.41], [7.784, 0.582, 7.905], [1.443, 4.853, 6.515], [3.001, 4.612, 6.005], [5.034, 5.794, 15.229], [8.394, 4.509, 5.501], [8.338, 4.94, 8.75], [3.43, 1.327, 7.699], [1.965, 6.646, 8.985], [0.536, 7.417, 9.042], [6.664, 10.109, 14.322], [4.382, 4.26, 8.303], [9.578, 4.271, 9.648], [0.031, 8.687, 8.172], [7.431, 8.528, 7.747], [2.587, 9.569, 10.052], [3.219, 8.02, 12.198], [7.149, 9.88, 12.802], [0.649, 3.451, 6.422], [0.347, 5.81, 5.712], [7.201, 9.723, 10.176], [4.195, 2.248, 6.612], [9.213, 5.822, 6.027], [9.158, 5.789, 7.654], [2.966, 3.989, 12.461], [9.852, 1.128, 6.179], [3.158, 5.597, 12.844], [0.263, 2.506, 12.557], [8.248, 0.815, 6.351], [3.086, 7.684, 8.366], [8.273, 8.459, 6.332], [10.147, 2.132, 8.454], [2.236, 6.719, 12.005], [3.398, 3.441, 9.474], [3.798, 1.894, 9.172], [6.364, 10.286, 11.406], [0.839, 6.991, 12.636], [6.273, 4.281, 11.672], [9.176, 1.059, 22.234], [5.253, 9.895, 22.934], [5.579, 2.753, 20.412], [3.979, 2.753, 24.132], [5.452, 6.216, 22.622], [7.995, 9.748, 20.495], [9.599, 7.885, 21.804], [9.324, 6.057, 18.166], [2.048, 0.316, 18.37], [7.946, 1.799, 19.739], [9.999, 1.936, 18.473], [2.872, 7.778, 23.878], [5.626, 6.001, 17.783], [1.084, 4.429, 22.439], [5.346, 2.682, 22.592], [7.806, 1.016, 23.77], [0.415, 6.425, 22.422], [0.143, 10.279, 20.26], [9.571, 8.606, 14.972], [3.071, 1.925, 17.914], [2.632, 4.432, 23.741], [3.433, 9.733, 24.327], [8.973, 3.83, 21.892], [7.288, 6.908, 21.615], [0.014, 2.627, 22.699], [9.119, 3.441, 19.87], [6.052, 8.164, 23.423], [6.901, 6.003, 24.119], [3.838, 4.336, 22.096], [6.367, 4.401, 22.215], [7.73, 4.883, 19.394], [8.766, 9.537, 23.732], [1.178, 8.373, 22.969], [6.609, 5.072, 16.207], [0.556, 2.605, 20.701], [3.359, 7.639, 20.24], [5.665, 4.612, 19.344], [8.027, 7.637, 23.293], [7.319, 3.952, 14.523], [9.175, 2.686, 24.251], [2.923, 2.408, 19.937], [1.501, 2.762, 24.304], [1.603, 6.187, 24.183], [1.156, 0.77, 22.763], [5.462, 9.429, 20.654], [6.946, 8.089, 20.102], [3.002, 7.916, 18.256], [0.293, 2.168, 15.967], [10.264, 9.866, 22.17], [3.906, 7.806, 22.22], [9.961, 9.792, 17.333], [1.917, 4.27, 20.121], [6.19, 0.073, 24.509], [1.483, 8.826, 17.102], [7.804, 0.191, 15.366], [1.972, 6.34, 20.857], [0.216, 7.162, 17.366], [1.971, 0.69, 20.41], [9.078, 0.161, 18.936], [1.727, 10.11, 15.59], [7.938, 4.329, 23.617], [2.673, 9.427, 20.66], [6.469, 0.954, 22.205], [8.102, 6.349, 16.457], [8.191, 7.727, 18.614], [6.7, 2.768, 24.1], [9.331, 6.062, 23.629], [3.856, 0.956, 22.256], [4.057, 6.044, 24.141], [6.211, 0.809, 19.956], [2.732, 1.152, 23.902], [3.541, 4.843, 18.952], [2.848, 1.078, 14.334], [3.564, 6.147, 17.014], [9.843, 4.987, 14.706], [6.033, 1.415, 16.647], [2.34, 6.194, 10.473], [2.232, 7.394, 15.764], [3.723, 3.01, 13.482], [5.026, 7.244, 13.544], [6.141, 3.498, 17.438], [10.14, 0.278, 15.058], [3.853, 1.921, 16.136], [7.183, 10.417, 18.055], [0.004, 5.068, 19.697], [8.103, 8.602, 16.479], [9.461, 4.109, 17.49], [5.875, 2.726, 12.929], [1.555, 3.476, 17.92], [0.272, 6.877, 14.687], [4.852, 1.07, 18.469], [1.366, 3.728, 12.539]]}, "structure_after_r2SCAN": {"cell_angstrom": [10.5, 10.5, 30.0], "elements": "O O O Si O O O Si Si Si O O O O Si O O O O O O O O O O Si Si O O O Si Si O Si O O Si O O O Si Si Si O Si O O Si O O O O O O O O Si O Si O O Si Si O Si O Si Si O Si O O O Hf O O Hf O O Hf O O O Hf O O Hf Hf Hf O O Hf Hf O O O Hf Hf O O O O O O O Hf O Hf Hf Hf O O O O O O O Hf O O Hf O O Hf O Hf O O O Hf Hf O Hf O O O O O O O O Hf Hf O Lu Y O Y O O O Y O Y O O O Lu O Y O Y O O", "tags": "10011101101011011000001010011010111000100000101001110010001011000011011122122111111212222111221121222212211112121222111122112111111121211222212111111111111111111111", "positions_angstrom": [[6.117, 8.848, 14.904], [8.244, 7.063, 5.491], [1.873, 1.411, 7.31], [8.694, 4.44, 13.761], [8.482, 5.411, 12.464], [5.344, 0.92, 14.385], [1.326, 9.439, 7.579], [7.189, 5.672, 11.467], [0.14, 3.069, 9.663], [7.905, 9.722, 8.786], [4.97, 9.417, 11.282], [9.821, 8.393, 6.769], [4.932, 6.735, 20.277], [9.26, 2.994, 13.193], [4.308, 3.884, 6.699], [3.056, 0.184, 12.492], [3.684, 3.836, 10.999], [9.495, 9.501, 9.116], [7.973, 9.884, 5.575], [5.726, 4.216, 5.976], [7.394, 2.097, 5.843], [3.8, 10.243, 7.804], [0.809, 1.439, 13.44], [7.485, 3.846, 7.892], [7.56, 5.812, 9.866], [7.238, 3.66, 6.279], [0.405, 1.994, 7.059], [-0.027, 2.2, 11.016], [6.451, 6.983, 12.05], [1.698, 5.361, 8.046], [-0.159, 3.183, 17.257], [2.68, 9.256, 8.427], [1.737, 3.399, 9.461], [3.367, 9.575, 11.435], [5.976, 1.418, 11.272], [7.784, 0.582, 7.905], [1.443, 4.853, 6.515], [3.001, 4.612, 6.005], [4.933, 6.021, 15.149], [8.394, 4.509, 5.501], [8.338, 4.94, 8.75], [3.43, 1.327, 7.699], [1.965, 6.646, 8.985], [0.536, 7.417, 9.042], [6.532, 10.298, 14.276], [4.382, 4.26, 8.303], [9.576, 4.282, 9.645], [0.031, 8.687, 8.172], [7.431, 8.528, 7.747], [2.546, 9.601, 10.035], [3.15, 8.086, 12.18], [7.046, 10.077, 12.766], [0.649, 3.451, 6.422], [0.347, 5.81, 5.712], [7.18, 9.763, 10.171], [4.195, 2.248, 6.612], [9.213, 5.822, 6.027], [9.158, 5.789, 7.654], [2.916, 4.083, 12.419], [9.852, 1.128, 6.179], [3.123, 5.676, 12.823], [0.221, 2.627, 12.544], [8.248, 0.815, 6.351], [3.086, 7.684, 8.366], [8.273, 8.459, 6.332], [10.147, 2.132, 8.454], [2.178, 6.776, 11.995], [3.394, 3.442, 9.461], [3.798, 1.894, 9.172], [6.283, 10.375, 11.332], [0.772, 7.039, 12.606], [6.241, 4.409, 11.656], [8.906, 1.264, 22.145], [4.982, 10.101, 22.846], [5.336, 2.952, 20.327], [3.708, 2.958, 24.043], [5.181, 6.421, 22.533], [7.687, 9.952, 20.396], [9.332, 8.095, 21.713], [9.113, 6.296, 18.142], [1.833, 0.548, 18.308], [7.702, 2.005, 19.675], [9.743, 2.159, 18.395], [2.601, 7.984, 23.79], [5.476, 6.236, 17.714], [0.814, 4.634, 22.35], [5.075, 2.888, 22.503], [7.535, 1.221, 23.681], [0.144, 6.63, 22.333], [-0.138, 10.52, 20.185], [9.484, 8.821, 14.943], [2.848, 2.164, 17.845], [2.361, 4.637, 23.653], [3.162, 9.939, 24.238], [8.704, 4.033, 21.81], [7.017, 7.145, 21.52], [-0.257, 2.832, 22.61], [8.854, 3.654, 19.79], [5.781, 8.37, 23.335], [6.63, 6.209, 24.03], [3.568, 4.541, 22.008], [6.096, 4.607, 22.126], [7.484, 5.109, 19.348], [8.495, 9.742, 23.644], [0.907, 8.579, 22.88], [6.473, 5.282, 16.153], [0.318, 2.816, 20.62], [3.101, 7.886, 20.157], [5.432, 4.81, 19.26], [7.756, 7.843, 23.205], [7.227, 4.078, 14.506], [8.904, 2.891, 24.163], [2.689, 2.622, 19.861], [1.23, 2.967, 24.215], [1.332, 6.393, 24.094], [0.885, 0.975, 22.675], [5.163, 9.62, 20.543], [6.651, 8.278, 19.984], [2.844, 8.16, 18.16], [0.043, 2.408, 15.912], [9.993, 10.071, 22.082], [3.635, 8.011, 22.132], [9.771, 10.04, 17.273], [1.679, 4.485, 20.021], [5.919, 0.278, 24.421], [1.29, 9.038, 17.05], [7.664, 0.423, 15.284], [1.732, 6.553, 20.754], [0.009, 7.409, 17.394], [1.703, 0.922, 20.331], [8.836, 0.381, 18.86], [1.612, 10.332, 15.575], [7.668, 4.535, 23.528], [2.335, 9.623, 20.599], [6.198, 1.16, 22.116], [7.952, 6.576, 16.376], [7.972, 7.959, 18.546], [6.429, 2.974, 24.011], [9.06, 6.267, 23.541], [3.585, 1.162, 22.167], [3.786, 6.249, 24.052], [5.971, 1.006, 19.87], [2.461, 1.358, 23.814], [3.324, 5.024, 18.809], [2.826, 1.176, 14.29], [3.419, 6.384, 16.911], [9.755, 5.101, 14.732], [5.835, 1.647, 16.58], [2.316, 6.217, 10.482], [1.997, 7.574, 15.722], [3.668, 3.111, 13.445], [5.031, 7.397, 13.424], [5.939, 3.723, 17.375], [10.018, 0.507, 15.006], [3.676, 2.153, 16.082], [6.954, 10.628, 17.956], [-0.252, 5.291, 19.667], [7.968, 8.821, 16.416], [9.202, 4.338, 17.46], [5.797, 2.806, 12.81], [1.293, 3.701, 17.881], [0.097, 7.04, 14.62], [4.628, 1.288, 18.378], [1.311, 3.856, 12.47]]}, "run_times": ["melt and quench of 2 cells with the learned potential PET-MAD, 64 runs (164 atoms): 2,551 to 5,134 s each on 4 vCPUs (AMD EPYC, Intel Xeon).", "r²SCAN relaxation, 128 runs (164 atoms): 140 to 786 s each on 16 vCPUs (AMD EPYC, Intel Xeon).", "HSE06 single point, 4 runs (164 atoms): 558 to 772 s each on 16 vCPUs (AMD EPYC)."]}